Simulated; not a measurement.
{"material": "amorphous SiO₂/largely crystalline HfO₂ with an oxide layer of 75% Be and 25% Y", "family": "dipole layers between amorphous silica and largely crystalline hafnia", "design": {"dopant": "Be", "codopant": "Y", "share": 25}, "added_cations_1e14_per_cm2": {"Be": 5.44, "Y": 1.81}, "method": "Learned potentials made this structure. NEP89 quenched the two films, and PET-MAD relaxed them, and then, with every mass set to 25 u, melted the middle of the stack at 5000 K, held it at 3200 K for 4.5 ps, cooled it to 1400 K in 9 ps and then to 100 K, and relaxed it. r²SCAN at 500 eV (PAW, Γ point, dipole correction) then relaxed it for up to 12 steps, towards 0.12 eV/Å. Atoms tagged 0 stayed where the potentials put them, and those tagged 2 moved as one body. The undoped stacks' and crystalline oxides' values were calculated beforehand in the DFT code, with the same PAW files. A threshold shift is the vacuum step of a blank, which is the same stack with a layer of HfO₂, less this stack's.", "check_against_measurements": "This method missed its check: for six elements, differences between mean shifts were 0.32 V off, where 0.25 was allowed and predicting no change gives 0.44. That supports a large change's direction, and not its size. The other quantities are unchecked. No measured shift was compared for Be. Measured with Y alone, in other stacks: −0.14 V for 0.1 nm of its oxide, and −0.22 V for 0.7 nm (Zheng et al., IEEE Transactions on Electron Devices, 2022).", "limits": "There is no silicon channel, gate metal or fixed charge, and the layer was put at the interface by hand. The potentials have no explicit long-range electrostatics. PET-MAD's energies favour large dipoles more than r²SCAN's do, so it probably exaggerates differences between layers. The slab's free faces can set its gap. The melt's height is fixed by an assumed volume for each oxide, which the added thickness mostly repeats.", "note": "This is one small glass. Its step scatters from glass to glass by 0.6 to 1.2 V, depending on the layer, so only the mean of many is a prediction. A state's shares are as the DFT code divides it among the atoms, and another division would give other shares.", "zero_of_the_shifts": "The blank only adds HfO₂ to HfO₂, which should shift nothing, yet its vacuum step lies 0.26 ± 0.05 V from that of the stack with no layer, for an unknown cause. So the zero of these shifts is unsure by about that much, and those from the blank were mostly more negative than the measured ones. This layer's mean shift is negative from the blank and positive from the stack with no layer, so the calculation doesn't show which way it moves a threshold.", "threshold_shift_of_all_cells_V": {"mean": -0.084, "standard_error": 0.073, "cells": 128, "mean_from_the_stack_with_no_layer": 0.18}, "r2SCAN": {"vacuum_step_hafnia_less_silica_eV": -1.241, "slab_gap_eV": 4.532, "highest_filled_state_shares": {"Si": 0.0, "O": 0.95, "Hf": 0.05, "Y": 0.0, "Be": 0.0}, "lowest_empty_state_shares": {"Si": 0.0, "O": 0.39, "Hf": 0.61, "Y": 0.0, "Be": 0.0}, "threshold_shift_V": -0.78, "largest_force_left_eV_per_angstrom": 0.099, "dopants": {"Be": {"effective_coordination_number": 3.08, "oxygen_bond_angstrom": 1.559, "share_of_its_oxygens_on_Si": 0.47, "share_of_its_oxygens_on_Hf": 0.53}, "Y": {"effective_coordination_number": 5.55, "oxygen_bond_angstrom": 2.278, "share_of_its_oxygens_on_Si": 0.5, "share_of_its_oxygens_on_Hf": 0.5}}, "Si_O_Si_bridges": 42, "oxygens_on_one_Si": 12, "O_O_bonds": 0}, "structure_from_the_learned_potentials": {"cell_angstrom": [10.5, 10.5, 28.0], "elements": "Si O O Si O O Si O O O O O O O O O O O Si Si O Si O O O O Si Si O O Si O O Si Si O Si O Si Si O O O O Si Si O O O O O O O Si Si O O O Si Si Si O O Si O O O Si O O O Si O Hf Hf O Hf O O O Hf O O Hf O O O O O O Hf Hf Hf O O O O Hf O Hf Hf O O Hf Hf O O Hf O Hf Hf O Hf O Hf O Hf O O O O O Hf O O Hf O O O Hf O O O O O O O O O O O Hf O Hf O O O Y Be Be O Be Y O Be Be O Be O O O", "tags": "11011001011100100110111101100100010001010000011110010010001101101000101011122212211221222112121122221112122112222112111122112212112121122122111211111111111111111", "positions_angstrom": [[4.253, 10.185, 11.839], [3.037, 8.014, 15.34], [6.627, 9.704, 5.615], [6.726, 3.307, 15.036], [9.86, 8.908, 16.789], [6.718, 4.893, 7.809], [4.509, 2.993, 8.522], [5.885, 2.919, 9.368], [7.6, 8.615, 7.906], [2.627, 6.355, 12.366], [5.199, 5.701, 11.565], [7.247, 9.719, 10.267], [5.556, 5.339, 5.471], [1.045, 4.351, 6.132], [4.096, 9.959, 10.211], [8.348, 3.036, 8.472], [1.243, 9.675, 5.746], [7.433, 4.751, 10.404], [1.922, 6.352, 10.906], [0.204, 8.68, 6.522], [4.761, 6.383, 14.019], [7.18, 9.958, 11.85], [1.683, 2.034, 10.92], [1.017, 7.662, 10.577], [4.457, 6.346, 7.591], [7.302, 1.001, 12.12], [4.057, 5.604, 12.736], [7.862, 9.688, 6.691], [9.864, 2.401, 6.435], [1.211, 4.854, 10.581], [4.021, 10.445, 8.631], [7.293, 3.114, 6.023], [2.915, 6.08, 5.498], [0.88, 3.298, 10.108], [3.371, 5.82, 8.654], [4.822, 3.277, 6.942], [7.117, 3.914, 9.052], [9.952, 2.553, 10.568], [1.555, 5.878, 6.388], [6.724, 6.014, 11.17], [3.652, 4.265, 9.071], [3.831, 10.454, 5.511], [1.917, 5.953, 7.969], [3.85, 1.557, 8.721], [6.113, 4.17, 6.47], [0.234, 1.197, 11.133], [6.707, 7.201, 10.056], [7.555, 6.42, 12.522], [4.601, 1.21, 12.291], [1.891, 1.73, 6.364], [5.171, 9.845, 7.65], [6.091, 2.11, 14.145], [8.015, 0.734, 7.18], [0.844, 2.901, 6.868], [9.566, 10.143, 13.555], [9.223, 9.119, 6.013], [2.683, 10.059, 7.796], [0.941, 3.118, 8.482], [0.118, 8.737, 9.74], [7.659, 8.362, 9.485], [2.395, 0.167, 6.309], [3.24, 6.652, 9.986], [5.687, 9.362, 12.37], [8.362, 2.306, 7.001], [0.229, 10.26, 10.341], [4.749, 7.971, 5.592], [0.517, 7.113, 6.13], [4.431, 6.442, 5.977], [9.168, 8.052, 9.938], [0.293, 8.938, 8.129], [7.43, 2.707, 16.406], [5.069, 9.499, 6.05], [10.2, 0.829, 12.617], [6.332, 2.239, 18.261], [9.398, 0.473, 16.748], [3.605, 9.192, 20.709], [4.722, 7.443, 20.998], [6.087, 0.44, 22.47], [4.975, 7.46, 18.891], [3.604, 5.697, 20.71], [4.72, 0.442, 20.995], [7.766, 4.195, 14.218], [10.154, 2.399, 16.657], [7.386, 9.186, 22.099], [3.605, 2.194, 20.708], [5.3, 4.096, 15.384], [8.855, 5.689, 20.71], [6.132, 2.186, 20.512], [8.53, 0.436, 22.521], [8.372, 9.176, 12.737], [8.742, 7.189, 16.274], [2.137, 9.19, 22.103], [0.993, 5.657, 18.423], [3.281, 3.944, 22.522], [5.152, 6.336, 16.652], [4.954, 4.035, 18.699], [8.53, 3.935, 22.52], [4.72, 3.945, 20.996], [8.535, 7.438, 22.527], [7.382, 2.186, 22.096], [3.714, 0.39, 17.21], [10.12, 7.315, 18.933], [2.312, 2.915, 15.744], [2.134, 2.192, 22.098], [3.502, 7.465, 17.309], [0.838, 3.943, 22.472], [8.857, 9.186, 20.709], [0.676, 8.958, 18.436], [4.812, 2.125, 16.917], [9.974, 7.438, 21.001], [9.97, 3.938, 20.997], [0.886, 9.181, 20.519], [7.385, 5.687, 22.099], [0.965, 0.495, 15.721], [6.363, 9.228, 18.415], [3.286, 7.445, 22.529], [2.028, 9.562, 14.625], [7.454, 7.633, 17.999], [3.68, 0.253, 15.151], [5.027, 0.435, 18.87], [6.133, 9.184, 20.515], [6.093, 7.438, 22.472], [3.336, 3.644, 17.377], [2.098, 7.358, 18.728], [6.088, 3.941, 22.47], [2.134, 5.693, 22.102], [2.397, 9.384, 17.421], [0.882, 2.186, 20.514], [7.456, 3.902, 18.643], [9.004, 4.023, 17.258], [6.133, 5.688, 20.514], [2.109, 3.936, 18.913], [0.883, 5.686, 20.516], [10.079, 4.116, 18.91], [10.225, 0.239, 18.732], [3.281, 0.444, 22.52], [8.854, 2.185, 20.706], [5.055, 9.182, 16.874], [0.843, 7.437, 22.477], [0.839, 0.442, 22.471], [7.507, 0.405, 17.86], [6.335, 5.773, 18.282], [7.64, 5.502, 16.719], [9.971, 0.437, 20.997], [9.086, 6.615, 14.352], [3.714, 4.087, 13.004], [10.181, 5.679, 16.806], [5.157, 8.562, 14.633], [8.241, 5.508, 13.675], [5.111, 5.606, 15.31], [2.666, 5.557, 17.056], [1.09, 2.005, 16.072], [3.871, 2.427, 14.237], [7.239, 8.071, 14.964], [6.08, 1.59, 12.72], [8.07, 7.647, 13.639], [0.257, 9.102, 13.831], [1.715, 2.469, 19.194], [2.444, 1.682, 18.098], [3.127, 9.564, 12.821], [8.816, 0.227, 14.846]]}, "structure_after_r2SCAN": {"cell_angstrom": [10.5, 10.5, 28.0], "elements": "Si O O Si O O Si O O O O O O O O O O O Si Si O Si O O O O Si Si O O Si O O Si Si O Si O Si Si O O O O Si Si O O O O O O O Si Si O O O Si Si Si O O Si O O O Si O O O Si O Hf Hf O Hf O O O Hf O O Hf O O O O O O Hf Hf Hf O O O O Hf O Hf Hf O O Hf Hf O O Hf O Hf Hf O Hf O Hf O Hf O O O O O Hf O O Hf O O O Hf O O O O O O O O O O O Hf O Hf O O O Y Be Be O Be Y O Be Be O Be O O O", "tags": "11011001011100100110111101100100010001010000011110010010001101101000101011122212211221222112121122221112122112222112111122112212112121122122111211111111111111111", "positions_angstrom": [[4.157, 10.321, 11.778], [2.94, 8.147, 15.147], [6.627, 9.704, 5.615], [6.744, 3.477, 14.832], [9.711, 9.161, 16.603], [6.718, 4.893, 7.809], [4.509, 2.993, 8.522], [5.885, 2.921, 9.368], [7.6, 8.615, 7.906], [2.581, 6.473, 12.309], [5.161, 5.731, 11.467], [7.087, 9.744, 10.186], [5.556, 5.339, 5.471], [1.045, 4.351, 6.132], [4.053, 9.958, 10.186], [8.348, 3.036, 8.472], [1.243, 9.675, 5.746], [7.424, 4.757, 10.401], [1.886, 6.441, 10.855], [0.204, 8.68, 6.522], [4.728, 6.53, 13.861], [7.074, 10.091, 11.744], [1.65, 2.113, 10.908], [0.988, 7.75, 10.544], [4.457, 6.346, 7.591], [7.218, 1.142, 11.894], [4.007, 5.703, 12.632], [7.862, 9.688, 6.691], [9.864, 2.401, 6.435], [1.18, 4.939, 10.539], [4.021, 10.445, 8.631], [7.293, 3.114, 6.023], [2.915, 6.08, 5.498], [0.868, 3.378, 10.092], [3.371, 5.82, 8.654], [4.822, 3.277, 6.942], [7.117, 3.914, 9.052], [9.925, 2.678, 10.546], [1.555, 5.878, 6.388], [6.695, 6.038, 11.111], [3.652, 4.265, 9.071], [3.831, 10.454, 5.511], [1.917, 5.953, 7.969], [3.85, 1.557, 8.721], [6.113, 4.17, 6.47], [0.186, 1.304, 11.081], [6.692, 7.193, 9.975], [7.512, 6.503, 12.444], [4.522, 1.356, 12.152], [1.891, 1.73, 6.364], [5.171, 9.845, 7.65], [6.099, 2.34, 13.887], [8.015, 0.734, 7.18], [0.844, 2.901, 6.868], [9.451, 10.269, 13.454], [9.223, 9.119, 6.013], [2.683, 10.059, 7.796], [0.941, 3.118, 8.482], [0.078, 8.828, 9.735], [7.617, 8.398, 9.48], [2.395, 0.167, 6.309], [3.217, 6.708, 9.946], [5.595, 9.532, 12.336], [8.362, 2.306, 7.001], [0.192, 10.371, 10.28], [4.749, 7.971, 5.592], [0.517, 7.113, 6.13], [4.431, 6.442, 5.977], [9.123, 8.181, 9.988], [0.293, 8.938, 8.129], [7.343, 2.82, 16.227], [5.069, 9.499, 6.05], [10.117, 0.951, 12.544], [6.174, 2.447, 18.042], [9.24, 0.726, 16.575], [3.441, 9.404, 20.489], [4.559, 7.656, 20.778], [5.924, 0.653, 22.25], [4.816, 7.662, 18.688], [3.44, 5.909, 20.489], [4.556, 0.654, 20.775], [7.925, 4.332, 14.174], [10.043, 2.629, 16.429], [7.222, 9.398, 21.878], [3.441, 2.406, 20.487], [5.355, 4.292, 15.189], [8.692, 5.902, 20.49], [5.968, 2.398, 20.292], [8.366, 0.648, 22.3], [8.266, 9.315, 12.622], [8.642, 7.406, 16.14], [1.974, 9.403, 21.882], [0.848, 5.863, 18.212], [3.117, 4.156, 22.302], [5.02, 6.523, 16.468], [4.793, 4.215, 18.486], [8.366, 4.147, 22.299], [4.556, 4.157, 20.775], [8.371, 7.65, 22.306], [7.219, 2.398, 21.876], [3.564, 0.587, 17.018], [9.956, 7.53, 18.688], [2.211, 3.089, 15.551], [1.971, 2.405, 21.878], [3.36, 7.651, 17.113], [0.675, 4.155, 22.251], [8.693, 9.398, 20.489], [0.523, 9.176, 18.217], [4.662, 2.32, 16.66], [9.81, 7.65, 20.781], [9.806, 4.15, 20.776], [0.722, 9.393, 20.298], [7.221, 5.899, 21.878], [0.83, 0.713, 15.512], [6.222, 9.439, 18.22], [3.123, 7.657, 22.308], [1.902, 9.721, 14.517], [7.303, 7.84, 17.837], [3.574, 0.413, 14.973], [4.87, 0.646, 18.656], [5.97, 9.396, 20.294], [5.929, 7.65, 22.252], [3.167, 3.837, 17.196], [1.935, 7.584, 18.513], [5.925, 4.153, 22.25], [1.971, 5.905, 21.881], [2.218, 9.574, 17.118], [0.718, 2.398, 20.294], [7.295, 4.095, 18.415], [8.872, 4.233, 17.025], [5.969, 5.9, 20.293], [1.923, 4.123, 18.706], [0.719, 5.899, 20.296], [9.91, 4.332, 18.689], [10.087, 0.469, 18.529], [3.117, 0.656, 22.3], [8.691, 2.397, 20.486], [4.903, 9.369, 16.698], [0.68, 7.649, 22.257], [0.675, 0.655, 22.251], [7.357, 0.602, 17.684], [6.201, 5.982, 18.084], [7.518, 5.727, 16.544], [9.807, 0.649, 20.776], [9.05, 6.839, 14.232], [3.636, 4.2, 12.908], [10.069, 5.873, 16.592], [5.045, 8.7, 14.504], [8.295, 5.666, 13.583], [5.097, 5.777, 15.147], [2.529, 5.747, 16.876], [0.95, 2.219, 15.814], [3.865, 2.556, 14.141], [7.132, 8.215, 14.827], [6.012, 1.775, 12.484], [7.973, 7.781, 13.518], [0.129, 9.222, 13.741], [1.529, 2.658, 18.976], [2.311, 1.86, 17.932], [2.987, 9.733, 12.709], [8.654, 0.395, 14.693]]}, "run_times": ["melt and quench of 2 cells with the learned potential PET-MAD, 64 runs (161 atoms): 2,073 to 7,025 s each on 4 vCPUs (AMD EPYC, Intel Xeon).", "r²SCAN relaxation, 128 runs (161 atoms): 112 to 794 s each on 16 vCPUs (AMD EPYC, Intel Xeon).", "HSE06 single point, 4 runs (161 atoms): 350 to 705 s each on 16 vCPUs (AMD EPYC, Intel Xeon)."]}